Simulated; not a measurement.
{"formula": "CsLiPuBr5", "space_group": "C2/c", "property": "electric field gradients and quadrupole couplings", "method": {"name": "r²SCAN+U (U = 1 eV on Pu)", "program": "dft", "known_error": "In our tests on 74 crystals, none a known magnet or with a U, 83 quadrupole couplings lay typically 10% from the measured ones, but small ones can be far off, and in four salts with nearly degenerate d orbitals Fe's Mössbauer splittings were mostly 1.6 to 3 times too large."}, "notes": ["The gradients are for atoms at rest. Vzz is the tensor's principal value of largest size. A coupling is the size of eQVzz/h, for the isotope's tabulated quadrupole moment Q (Stone, IAEA, INDC(NDS)-0833, 2021). A site's number counts its element's sites in the structure's order.", "Spin–orbit coupling is left out, which can move the gradients at and beside Pu. In our tests it moved some heavy elements' by next to nothing, and Bi's in Bi₂Se₃ by over half.", "The gradients are those of the magnetic state, whose order, uneven filling of the orbitals or slight distortion can give a site a gradient or an asymmetry that the structure's symmetry forbids. Where it makes a site's atoms differ, the largest is given. An NQR line leaves out the hyperfine field of that order, which would split it.", "The remaining notes are on the crystal's structure and ground state.", "With spin–orbit coupling a gap in r²SCAN+U is usually too narrow, so it needn't be nearer the real one than the gap without.", "r²SCAN+U can choose the wrong magnetic order, or give one to a crystal that really has none."], "caution": "The crystal's structure or ground state is in some doubt; see the notes after the results.", "values": {"sites": {"Cs": {"Vzz_1e21_V_per_m2": 7.02, "asymmetry": 0.12, "isotope": "133Cs", "quadrupole_coupling_size_MHz": 0.582, "highest_NQR_line_MHz": 0.125}, "Li": {"Vzz_1e21_V_per_m2": -0.026, "asymmetry": 0.58, "isotope": "7Li", "quadrupole_coupling_size_MHz": 0.025, "highest_NQR_line_MHz": 0.013}, "Pu": {"Vzz_1e21_V_per_m2": null}, "Br1": {"Vzz_1e21_V_per_m2": 10.8, "asymmetry": 0.42, "Vzz_axis": "along c", "isotope": "79Br", "quadrupole_coupling_size_MHz": 80.9, "highest_NQR_line_MHz": 41.6}, "Br2": {"Vzz_1e21_V_per_m2": 9.76, "asymmetry": 0.34, "Vzz_axis": "at 41° to its shortest bond (to Li)", "isotope": "79Br", "quadrupole_coupling_size_MHz": 72.9, "highest_NQR_line_MHz": 37.2}, "Br3": {"Vzz_1e21_V_per_m2": 11.2, "asymmetry": 0.19, "Vzz_axis": "towards a neighbouring Pu", "isotope": "79Br", "quadrupole_coupling_size_MHz": 83.3, "highest_NQR_line_MHz": 41.9}}}, "structure": {"cell": {"a": 9.617, "b": 12.991, "c": 10.841, "beta": 112.43}, "sites": [["Cs", "4e", 0, 0.35, 0.25], ["Li", "4e", 0, 0.6941, 0.25], ["Pu", "4a", 0, 0, 0], ["Br", "4e", 0, 0.0771, 0.25], ["Br", "8f", 0.1028, 0.2024, 0.6034], ["Br", "8f", 0.1972, 0.4247, 0.9247]], "relaxed_in": "r²SCAN+U (U = 1 eV on Pu)", "starting_structure": "a calculated one from the Alexandria database"}, "ground_state": {"method": "r²SCAN+U", "program": "dft", "energy_above_hull_meV_per_atom": 40, "magnetic_order": "ferromagnetic", "kind_of_order_is_decided_in_this_method": false}, "notes_on_the_results": {"notes": ["In 10²¹ V/m², Vzz comes out as +12.0 (asymmetry 0.36) at Pu. That isn't given as a value, since the f shell may be partly filled, and this calculation can't be relied on for which of its orbitals are filled.", "By Löwdin's projections, Br1's p orbital along the axis of Vzz holds 1.71 electrons, and the two across it 1.81 each on average; Br2's p orbital along the axis of Vzz holds 1.77 electrons, and the two across it 1.85 each on average; Br3's p orbital along the axis of Vzz holds 1.77 electrons, and the two across it 1.86 each on average. These counts move charge from anions to cations, so they compare only between sites with like neighbours, and to about 0.03 electron. In our tests an imbalance of under 0.2 electron followed the gradient poorly.", "The remaining notes are on the crystal's structure and ground state.", "The ground state's moments on plutonium are the spins alone, without the orbital moments that spin–orbit coupling brings. The real moments on plutonium, and their order, may be quite different, or they may vanish.", "The magnetic order is undecided, since the lowest states are too close to rank with confidence.", "The electrons with a U may settle in several states, and this is the lowest that a search found in this cell."]}, "run_times": {"this_property": ["r²SCAN+U single point with electric field gradients (16 atoms, 96 k-points, spin-polarised): 44 s on 16 vCPUs (AMD EPYC).", "r²SCAN+U single point (16 atoms, 96 k-points, spin-polarised): 41 s on 16 vCPUs (AMD EPYC).", "Together these used 23 vCPU-minutes."]}}